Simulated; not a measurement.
{"formula": "Ca2Pd6As3", "space_group": "P-62m", "property": "orbital make-up of the electronic states", "method": {"name": "r²SCAN, with Löwdin's projections of the states", "program": "our DFT code", "known_error": "In our tests on 61 crystals, our DFT code and VASP agreed within 0.05 eV on a centre and 1 point on a share nine times in ten, but another choice of orbitals often changes a share by 10 to 60% of itself, and typically moves a centre by 0.1 eV, or by 0.3 for an early metal's d and 0.7 for a metal's p."}, "notes": ["Our DFT code projects the states on free atoms' orbitals, made orthogonal by Löwdin's method, and our own script averages over energy, so counts and shares are approximate.", "A shell's centre is the mean energy of the middle 80% of its filled states, over all its element's atoms, and its marks are the means around their 10% and 90% points. Its count includes its share of the bonds, so a formally empty shell has one too.", "Energies are from the Fermi level, and states are counted down to −12 eV, or −17 for As 4s and As 4p. A shell may have gaps between its marks, so its centre is a mean and needn't be a level. Weight in a distant band can pull a mark far out, and the centre too.", "Densities of states are of both spins, and are converged to about 5%, except beside narrow peaks and in dips. Those at the Fermi level are averaged over about 0.1 eV, so beside a steep edge they take in its tail.", "The rest of the states lies in shells that aren't named, such as most elements' outer s, or in no orbital, as between the atoms. Most metals' empty p shells aren't projected on, so their neighbours' counts and shares take in part of that weight.", "The empty d shell of Ca is projected on for the shares, and not for the counts.", "The d shell of Ca is wide enough to take in part of the neighbours' states, so its weight at the Fermi level can be too high."], "values": {"filled_shells": {"Pd 4d": {"electrons_per_atom": 9.3, "centre_eV": -3.14, "lower_mark_eV": -5.0, "upper_mark_eV": -1.4}, "As 4s": {"electrons_per_atom": 1.6, "centre_eV": -11.87, "lower_mark_eV": -12.4, "upper_mark_eV": -6.0}, "As 4p": {"electrons_per_atom": 3.8, "centre_eV": -4.05, "lower_mark_eV": -5.8, "upper_mark_eV": -0.8}}, "states_at_the_fermi_level_per_eV_per_atom": 0.24, "mean_states_per_eV_per_atom_in_ranges_from_the_fermi_level": {"−1.5 to 0 eV": 0.58, "−0.3 to 0 eV": 0.24, "0 to 0.3 eV": 0.32, "0 to 1.5 eV": 0.39}, "shares_at_the_fermi_level_percent": {"Pd 4d": 43, "As 4p": 28, "Ca 3d": 11, "As 4s": 3, "the rest": 15}, "states_at_the_fermi_level_per_eV_per_atom_of_its_element": {"Ca 3d": 0.15, "Pd 4d": 0.19, "As 4s": 0.03, "As 4p": 0.24}}, "structure": {"cell": {"a": 7.352, "c": 4.347}, "sites": [["Ca", "2c", "1/3", "2/3", 0], ["Pd", "3f", 0.2136, 0, 0], ["Pd", "3g", 0.7077, 0, 0.5], ["As", "3g", 0.373, 0, 0.5]], "relaxed_in": "r²SCAN", "starting_structure": "a calculated one from the Open Quantum Materials Database"}, "ground_state": {"method": "r²SCAN", "program": "our DFT code", "energy_above_hull_meV_per_atom": 0, "magnetic_order": "none"}, "notes_on_the_results": {"notes": ["Within 1.5 eV of the Fermi level the density of states, per eV and atom and averaged over about 0.1 eV, is highest (1.05) at the lower end of that range. Within 1.5 eV of the Fermi level it is lowest (0.16) at the upper end of that range."]}, "run_times": {"this_property": ["Our DFT code, r²SCAN single point with density of states, 2 runs (11 atoms, 288 k-points, 1,815-point k-mesh for the density of states): 33 s each on 16 vCPUs (AMD EPYC).", "Of these, the runs added for the analysis of the shells (methods run: r²SCAN) used 8.8 vCPU-minutes.", "Of these, the runs added for the analysis of the Fermi level (methods run: r²SCAN) used 8.8 vCPU-minutes.", "A calculation may also rest on runs that weren't added for it."]}}